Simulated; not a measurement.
{"formula": "Sc4Cu2AuZn", "space_group": "R-3m", "property": "electric field gradients and quadrupole couplings", "method": {"name": "r²SCAN", "program": "dft", "known_error": "These runs use's own PAW data, which differ from the ground state's."}, "notes": ["The gradients are for atoms at rest. Vzz is the tensor's principal value of largest size. A coupling is the size of eQVzz/h, for the isotope's tabulated quadrupole moment Q (Stone, IAEA, INDC(NDS)-0833, 2021). A site's number counts its element's sites in the structure's order.", "Spin–orbit coupling is left out, which can move the gradients at and beside Au. In our tests it moved some heavy elements' by next to nothing, and Bi's in Bi₂Se₃ by over half."], "caution": "Some of these results are doubtful; see the notes after them.", "values": {"sites": {"Sc1": {"Vzz_1e21_V_per_m2": -0.31, "asymmetry": 0.0, "isotope": "45Sc", "quadrupole_coupling_size_MHz": 1.66, "highest_NQR_line_MHz": 0.355}, "Sc2": {"Vzz_1e21_V_per_m2": 0.37, "asymmetry": 0.0, "isotope": "45Sc", "quadrupole_coupling_size_MHz": 1.98, "highest_NQR_line_MHz": 0.424}, "Cu": {"Vzz_1e21_V_per_m2": 0.55, "asymmetry": 0.0, "isotope": "63Cu", "quadrupole_coupling_size_MHz": 2.93, "highest_NQR_line_MHz": 1.46}, "Au": {"Vzz_1e21_V_per_m2": 0.52, "asymmetry": 0.0, "Vzz_axis": "along c (towards a neighbouring Sc)", "isotope": "197Au", "quadrupole_coupling_size_MHz": 6.9, "highest_NQR_line_MHz": 3.45}, "Zn": {"Vzz_1e21_V_per_m2": -0.64, "asymmetry": 0.0, "isotope": "67Zn", "quadrupole_coupling_size_MHz": 1.9, "highest_NQR_line_MHz": 0.57}}}, "structure": {"cell": {"a": 4.663, "c": 22.941}, "sites": [["Sc", "6c", 0, 0, 0.1252], ["Sc", "6c", 0, 0, 0.3756], ["Cu", "6c", 0, 0, 0.2453], ["Au", "3a", 0, 0, 0], ["Zn", "3b", 0, 0, 0.5]], "relaxed_in": "r²SCAN", "starting_structure": "a calculated one from the Alexandria database"}, "ground_state": {"method": "r²SCAN", "program": "dft", "energy_above_hull_meV_per_atom": 9, "magnetic_order": "none"}, "notes_on_the_results": {"notes": ["At Au, a coarser mesh of k-points changes the gradient by 11%.", "By Löwdin's projections in the DFT code, Au's d orbitals hold 9.55 electrons, and dxy + dx²−y² − (dxz + dyz)/2 − dz² is 0.00, with z along the axis of Vzz. These counts move charge from anions to cations, so they compare only between sites with like neighbours, and to about 0.03 electron. A positive imbalance makes Vzz more positive, but uneven p orbitals, which aren't counted, often outweigh it.", "The gradient at Au is less sure than the known error says. Those of linear gold(I) were 11 to 38% too small, and those of square-planar gold(III) up to 1.9 mm/s off, most of all where the measured one is near zero.", "At Sc1, Sc2, Cu and Zn, a coarser mesh of k-points may change the gradient by up to a quarter, or by 0.04 × 10²¹ V/m² where it is small."]}, "run_times": {"this_property": ["r²SCAN single point with electric field gradients (8 atoms, 2,916 k-points): 2.5 min on 4 vCPUs (Intel Xeon).", "r²SCAN single point with electric field gradients on a coarser k-mesh as a check (8 atoms, 1,372 k-points): 35 s on 4 vCPUs (Intel Xeon).", "r²SCAN single point (8 atoms, 784 k-points): 30 s on 4 vCPUs (AMD EPYC).", "Together these used 14 vCPU-minutes."]}}